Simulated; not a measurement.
{"formula": "Ba2(BO3)Cl", "space_group": "P-3m1", "property": "relaxed structure and formation energy", "method": {"name": "r²SCAN", "program": "dft", "known_error": "On oxides and halides in our tests, it missed measured formation enthalpies by 0.07 eV per atom and volumes by 1% on average. Its competing phases and elements may have used any of our builds. Put on one zero, their energies agreed within 0.13 meV per atom in nine of ten, but about one magnetic run in fifty ended in another state."}, "notes": ["A learned potential took the relaxation's first steps, and DFT finished it. No distortion of lower symmetry was looked for, except any that an order of spins or orbitals brings, so the crystal may be unstable against one.", "The hull is built from a list of measured and predicted phases of these elements, in the same method. Most of those were relaxed by a learned potential and then loosely by DFT, which in a few left the potential's cell as it was.", "A label such as Ba1 counts that element's sites, in the structure's order.", "The formation energy is relative to bcc Ba, α-rhombohedral B, O₂ molecules and Cl₂ molecules.", "Our list of phases has no other structure of this formula, so none was compared.", "The gap in r²SCAN is typically 20 to 30% too narrow, by our tests."], "structure": {"cell": {"a": 5.496, "c": 10.723}, "sites": [["Ba", "2d", "1/3", "2/3", 0.0764], ["Ba", "2d", "1/3", "2/3", 0.6907], ["B", "2c", 0, 0, 0.1374], ["O", "6i", 0.1455, 0.8545, 0.8629], ["Cl", "2d", "1/3", "2/3", 0.3854]], "relaxed_in": "r²SCAN", "before_relaxation": {"source": "a guess, made by putting other elements into another crystal's structure, and relaxing or resizing it with learned potentials", "space_group": "P-3m1", "cell": {"a": 5.486, "c": 10.752}, "sites": [["Ba", "2d", "1/3", "2/3", 0.0757], ["Ba", "2d", "1/3", "2/3", 0.6905], ["B", "2c", 0, 0, 0.1361], ["O", "6i", 0.1458, 0.8542, 0.8637], ["Cl", "2d", "1/3", "2/3", 0.3864]]}}, "values": {"formation_energy_eV_per_atom": -3.046, "energy_above_hull_meV_per_atom": 0, "cohesive_energy_eV_per_atom": 5.92, "band_gap_eV": 3.88, "gap_is_direct": true, "least_direct_gap_eV": 3.88, "density_g_per_cm3": 4.37, "volume_Å3_per_atom": 20.04, "magnetic_order": "none", "dimensions_of_bonding": 3, "is_polar": false, "nearest_neighbours_Å": {"B–O": 1.39, "Ba–O": 2.57, "Ba–Cl": 3.27}, "neighbours": {"Ba1": "9 O (6 at 2.83 and 3 at 2.90 Å) and 1 Cl at 3.31 Å", "Ba2": "3 O at 2.57 Å and 4 Cl (1 at 3.27 and 3 at 3.28 Å)", "B": "3 O at 1.39 Å", "O": "1 B at 1.39 Å and 4 Ba (1 at 2.57, 2 at 2.83 and 1 at 2.90 Å)", "Cl": "5 Ba (1 at 3.27, 3 at 3.28 and 1 at 3.31 Å)"}, "shortest_distances_of_other_pairs_Å": {"Ba–B": 3.24, "Ba–Ba": 3.57}, "lowest_mixture_of_other_formulas": [{"formula": "Ba5(BO3)3Cl", "space_group": "C222_1", "share_of_atoms": 0.857, "formation_energy_eV_per_atom": -3.048, "structure_is_from": "the Materials Project"}, {"formula": "BaCl2", "space_group": "Fm-3m", "share_of_atoms": 0.143, "formation_energy_eV_per_atom": -2.951, "structure_is_from": "the Materials Project"}], "energy_above_that_mixture_meV_per_atom": -12}, "notes_on_the_results": {"notes": ["Through its 9 O and 1 Cl, Ba1 shares faces with 7 Ba, edges with 3 B, and corners with 7 Ba and 3 B. Through its 3 O and 4 Cl, Ba2 shares faces with 4 Ba, edges with 3 Ba, and corners with 7 Ba and 3 B. Through its 3 O, B shares edges with 3 Ba, and corners with 6 Ba.", "The BaCl₂ in the mixture lies 4 meV per atom below its usual form, which is in space group Pnma (COD 1528836).", "The relaxed crystal is itself among the listed phases, one built by analogy with a form of Ba₂BO₃Br.", "No moments survive from a start with parallel spins.", "The band gap is direct, at Γ."]}, "run_times": {"relaxation_and_ground_state": ["The learned potential PET-MAD, first guess at the structure, which DFT may not use (14 atoms): 13 s on 4 vCPUs (Intel Xeon).", "r²SCAN single point, 2 runs (14 atoms): 18 s (196 k-points) and 19 s (75 k-points, spin-polarised) on 4 vCPUs.", "r²SCAN relaxation (14 atoms, 75 k-points, 5 steps): 5 s on 16 vCPUs (AMD EPYC).", "r²SCAN single point with band energies (14 atoms, 75 k-points, bands at 51 k-points): 6 s on 16 vCPUs (AMD EPYC).", "r²SCAN single point with band energies (14 atoms, 75 k-points, bands at 3 k-points): 11 s on 4 vCPUs (AMD EPYC).", "Together these used 7.0 vCPU-minutes."]}}